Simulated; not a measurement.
{"formula": "TlAgF4", "space_group": "Cmmm", "property": "refractive index and optical absorption", "method": {"name": "r²SCAN by independent particles, moved to HSE06's gap, without excitons, local fields, phonons or spin–orbit coupling", "program": "dft", "known_error": "In our tests on 54 crystals with direct gaps over 1.2 eV, it missed the refractive index measured below the gap by 3% on average, while Abbe numbers were about a quarter too high, and absorption near the edge was often only half the measured."}, "notes": ["The onsets share the error of HSE06's gap. In our tests on 80 compounds of Cu or Ag, HSE06 missed the measured gap by 0.35 eV on average, and was usually too narrow.", "In our tests on five halides of Tl or Pb, HSE06's gap with the coupling was 0.4 to 1.0 eV narrower than the measured one.", "The remaining notes are on the crystal's structure and ground state.", "r²SCAN puts Cu's and Ag's filled d levels too high, so such a compound's gap is typically 1 to 2 eV too narrow, and can close."], "caution": "Some of these results are doubtful; see the notes after them.", "structure": {"cell": {"a": 7.401, "b": 7.581, "c": 3.573}, "sites": [["Tl", "2a", 0, 0, 0], ["Ag", "2c", 0.5, 0, 0.5], ["F", "4g", 0.2834, 0, 0], ["F", "4j", 0, 0.1825, 0.5]], "relaxed_in": "r²SCAN", "starting_structure": "a calculated one, made by putting other elements into a structure from the Materials Project or the Crystallography Open Database and relaxing it with the learned potential PET-OMat"}, "values": {"refractive_index_at_long_wavelengths": 1.89, "electronic_permittivity": 3.56, "refractive_index_at_589_nm": 2.05, "refractive_index_at_589_nm_by_polarisation": {"along a": 2.21, "along b": 1.97, "along c": 1.95}, "birefringence_at_long_wavelengths": 0.22, "birefringence_at_589_nm": 0.264, "abbe_number": null, "onset_of_direct_absorption_at_1_per_μm_eV": 1.53, "onset_above_band_gap_eV": 0.09, "onset_of_direct_absorption_at_10_per_μm_eV": 2.47, "direct_absorption_at_589_nm_per_μm": 6.8, "efficiency_of_an_ideal_solar_cell_0.5_μm_thick_by_direct_absorption_percent": 29.7}, "ground_state": {"method": "r²SCAN", "program": "dft", "energy_above_hull_meV_per_atom": 44, "magnetic_order": "none"}, "notes_on_the_results": {"notes": ["Every transition is moved up by 1.23 eV, which makes the least direct gap 1.45 eV, as in HSE06. That is also its band gap, to within 0.02 eV.", "The transition across r²SCAN's least direct gap, at Γ, is forbidden or nearly so: its Kane energy 2|p|²/m is under 0.01 eV. No transition at that point up to 3.0 eV higher has a mean Kane energy of 1 eV.", "Some polarisation reaches 1 per μm at 1.50 eV, and at 1.62 eV all of them do, a spread of 0.12 eV. By axis, it is first reached at 1.51 eV along a, 1.62 eV along b and 1.50 eV along c.", "Up to 8 eV, the mean ε₂, smoothed by 0.1 eV, has a peak of 2.4 at 2.9 eV.", "Light of 589 nm lies above the direct gap, so the index there is the real part of a complex one, which we haven't tested and which can change fast with the wavelength. The mean index doesn't rise from 656 nm to 486, where it is 2.09 and 2.03, so it has no Abbe number.", "Sunlight (AM1.5G) offers 31.0 mA/cm² above the band gap of 1.44 eV, of which a film 500 nm thick on a mirror, with no reflection at its front, absorbs 28.2. With only the radiative loss of a perfect absorber with that gap, a film's efficiency would be 29.7%. That is as uncertain as the absorption near the edge.", "The shift exceeds the gap that it corrects, so the strength of the absorption near the edge is uncertain. If p, d or f levels of Tl form a band edge, spin–orbit coupling mixes them, which can brighten a weak or forbidden transition, though not one that parity forbids, and can shrink the spread between polarisations.", "The remaining notes are on the crystal's structure and ground state.", "Another structure of this formula, one from Alexandria in space group Pnc2, lies 12 meV per atom below the crystal."]}, "run_times": {"this_property": ["HSE06 single point with band energies (6 atoms, 200 k-points, bands at 4 k-points): 17 s on 16 vCPUs (Intel Xeon).", "r²SCAN single point with independent-particle optics (6 atoms, 300 k-points, 150-point k-mesh for the optics, 51 bands, k·p interpolation between the k-points): 36 s on 4 vCPUs (Intel Xeon).", "r²SCAN single point with independent-particle optics (6 atoms, 300 k-points, 1 k-point for the optics, 8 empty bands): 16 s on 4 vCPUs (Intel Xeon).", "Together these used 8.0 vCPU-minutes."]}}